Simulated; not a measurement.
{"formula": "MnSn2O2Br2", "space_group": "C2/m", "property": "relaxed structure and formation energy", "method": {"name": "r²SCAN+U+rVV10 (U = 1.7 eV on Mn)", "program": "dft", "known_error": "On oxides and halides with a U in our tests, it missed measured formation enthalpies by 0.03 eV per atom and volumes by 2% on average. Its competing phases and elements may have used any of our builds. Put on one zero, their energies agreed within 0.13 meV per atom in nine of ten, but about one magnetic run in fifty ended in another state."}, "notes": ["A learned potential took the relaxation's first steps, and DFT finished it. No distortion of lower symmetry was looked for, except any that an order of spins or orbitals brings, so the crystal may be unstable against one.", "The values with spin–orbit coupling rest on a further run, with no atom moved and the spins started along c. All the others leave it out.", "The hull is built from a list of measured and predicted phases of these elements, in the same method. Most of those were relaxed by a learned potential and then loosely by DFT, which in a few left the potential's cell as it was.", "The energies of the metals with a U, and of O₂, F₂ and Cl₂, each have a shift that is fitted to measured formation enthalpies.", "Our list of phases has no other structure of this formula, so none was compared.", "Its gap is called direct or indirect in the zone of the magnetic cell, which is twice as large as the crystal's primitive cell and folds its bands.", "In our tests on oxides, the gap in r²SCAN with a U missed measured ones by 0.5 eV on average, and was about as often too wide as too narrow.", "r²SCAN+U+rVV10 can choose the wrong magnetic order, or give one to a crystal that really has none."], "values": {"formation_energy_eV_per_atom": -1.385, "energy_above_hull_meV_per_atom": 7, "band_gap_eV": 2.27, "gap_is_direct": false, "least_direct_gap_eV": 2.4, "density_g_per_cm3": 5.38, "volume_Å3_per_atom": 21.35, "magnetic_order": "antiferromagnetic", "kind_of_order_is_decided_in_this_method": true, "net_moment_μB_per_formula_unit": 0.0, "formation_energy_with_spin_orbit_eV_per_atom": -1.376, "band_gap_with_spin_orbit_eV": 2.26, "dimensions_of_bonding": 2, "is_polar": false, "nearest_neighbours_Å": {"Mn–O": 2.11, "Sn–O": 2.18, "Mn–Br": 2.7}, "neighbours": {"Mn": "2 O at 2.11 Å (180° apart) and 4 Br at 2.70 Å [MnO₂Br₄ octahedron, angles 86 to 94°]", "Sn": "3 O (1 at 2.18 and 2 at 2.26 Å) and 3 Br (1 at 3.23 and 2 at 3.45 Å) [2 more Br at 3.92 Å]", "O": "1 Mn at 2.11 Å and 3 Sn (1 at 2.18 and 2 at 2.26 Å)", "Br": "2 Mn at 2.70 Å (86° apart) and 3 Sn (1 at 3.23 and 2 at 3.45 Å)"}, "shortest_distances_of_other_pairs_Å": {"Sn–Sn": 3.48, "Mn–Sn": 3.56, "Mn–Mn": 3.68}, "lowest_mixture_of_other_formulas": [{"formula": "MnBr2", "space_group": "P-3m1", "share_of_atoms": 0.429, "formation_energy_eV_per_atom": -1.259, "structure_is_from": "the Materials Project"}, {"formula": "SnO2", "space_group": "P4_2/mnm", "share_of_atoms": 0.429, "formation_energy_eV_per_atom": -1.989, "structure_is_from": "the Materials Project"}, {"formula": "Sn", "share_of_atoms": 0.143}], "energy_above_that_mixture_meV_per_atom": 7}, "structure": {"cell": {"a": 12.128, "b": 3.682, "c": 8.159, "beta": 124.89}, "sites": [["Mn", "2a", 0, 0, 0], ["Sn", "4i", 0.1841, 0, 0.7822], ["O", "4i", 0.1932, 0, 0.0565], ["Br", "4i", 0.4194, 0, 0.71]], "relaxed_in": "r²SCAN+U+rVV10 (U = 1.7 eV on Mn)", "before_relaxation": {"source": "a calculated one from the Alexandria database", "space_group": "C2/m", "cell": {"a": 12.301, "b": 3.771, "c": 8.379, "beta": 121.07}, "sites": [["Mn", "2a", 0, 0, 0], ["Sn", "4i", 0.1953, 0, 0.7953], ["O", "4i", 0.1903, 0, 0.0545], ["Br", "4i", 0.4355, 0, 0.726]]}}, "notes_on_the_results": {"notes": ["Through its 2 O and 4 Br, Mn shares faces with 2 Sn, edges with 2 Mn and 4 Sn, and corners with 4 Sn. Through its 3 O and 3 Br, Sn shares a face with 1 Mn, edges with 2 Mn and 4 Sn, and corners with 2 Mn and 4 Sn (Sn–Br–Sn 143°).", "The strongest bonds, judged by their lengths, form layers, and the shortest contact between those is Sn–Br at 3.92 Å.", "The formation energy is relative to Mn's fitted energy, grey Sn, O₂'s fitted energy and solid Br₂.", "Occupations of the d shells' natural orbitals, out of 1 for each spin, with U = 1.7 eV on Mn: Mn, majority 1.00 × 4, 0.98 and minority 0.11, 0.09, 0.03 × 2, 0.02."]}, "run_times": {"relaxation_and_ground_state": ["The learned potential PET-OMat, first guess at the structure, which DFT may not use (7 atoms): 11 s on 4 vCPUs (Intel Xeon).", "r²SCAN+U+rVV10 single point, 9 runs (spin-polarised): from 7 s (7 atoms, 60 k-points, light settings) to 12 s (14 atoms, 36 k-points, light settings) on 4 vCPUs, summing to 87 s.", "r²SCAN+U+rVV10 single point, 8 runs (spin-polarised, light settings): from 6 s (14 atoms, 36 k-points) to 21 s (28 atoms, 32 k-points) on 16 vCPUs (AMD EPYC), summing to 94 s.", "r²SCAN+U+rVV10 relaxation, 5 runs (spin-polarised): from 8 s (7 atoms, 60 k-points, 2 steps) to 24 s (14 atoms, 144 k-points, 3 steps) on 16 vCPUs (AMD EPYC), summing to 81 s.", "r²SCAN+U+rVV10 single point with band energies, 4 runs (14 atoms, spin-polarised): from 7 s (3×3×3 k-mesh, bands at 16 k-points) to 33 s (144 k-points, bands at 140 k-points) on 16 vCPUs (AMD EPYC), summing to 83 s.", "r²SCAN+U+rVV10+SOC single point with band energies (14 atoms, 3×3×3 k-mesh, bands at 16 k-points): 28 s on 16 vCPUs (AMD EPYC).", "Together these used 83 vCPU-minutes."]}}